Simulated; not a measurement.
{"formula": "Sr2ScInS5", "space_group": "Cmc2_1", "property": "Bader charges", "method": {"name": "r²SCAN, with Bader's analysis of the density", "program": "our DFT code", "known_error": "In our tests on over 100 crystals, our DFT code's and VASP's mean charges of an element differed by 0.01 e in the median, and by about 0.3 e at most, in perchlorates, where our DFT code's match a calculation with all the electrons."}, "notes": ["Sites are numbered by element in the order of the structure's list, and are given only where an element's atoms differ by 0.05 e or more.", "A Bader charge is not an oxidation state: in a salt it's usually smaller, and in an alloy it also counts how the atoms share the space.", "Our own script averages the atoms' charges, and gives any maximum of the density on a bond between two like atoms of a non-metal or metalloid to those atoms.", "The remaining notes are on the crystal's structure and ground state.", "The gap in r²SCAN is typically 20 to 30% too narrow, by our tests."], "structure": {"cell": {"a": 3.955, "b": 17.21, "c": 12.545}, "sites": [["Sr", "4a", 0, 0.1128, 0], ["Sr", "4a", 0, 0.1371, 0.3696], ["Sc", "4a", 0, 0.2164, 0.6574], ["In", "4a", 0, 0.4515, 0.2338], ["S", "4a", 0, 0.056, 0.6188], ["S", "4a", 0, 0.2847, 0.0226], ["S", "4a", 0, 0.3094, 0.2991], ["S", "4a", 0, 0.3599, 0.6791], ["S", "4a", 0, 0.4941, 0.9089]], "relaxed_in": "r²SCAN", "starting_structure": "a calculated one from the Alexandria database"}, "values": {"mean_charges_e": {"Sr": 1.56, "Sc": 1.88, "In": 1.32, "S": -1.26}, "charges_of_unlike_sites_e": {"S1": -1.04, "S2": -1.37, "S3": -1.32, "S4": -1.4, "S5": -1.2}, "mean_basin_volumes_Å3": {"Sr": 18.8, "Sc": 10.5, "In": 17.2, "S": 29.6}}, "ground_state": {"method": "r²SCAN", "program": "our DFT code", "energy_above_hull_meV_per_atom": 22, "magnetic_order": "none"}, "run_times": {"this_property": ["Our DFT code, r²SCAN single point with Bader charges (18 atoms, 120 k-points): 27 s on 4 vCPUs (AMD EPYC)."]}}